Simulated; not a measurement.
{"formula": "BaWO4", "space_group": "I4_1/a", "property": "the elastic constants, and the bulk, shear and Young's moduli", "method": {"name": "small strains, starting from the crystal as relaxed in RPBE", "program": "our DFT code", "run_in": "RPBE", "as_run": ["Our DFT code strained the relaxed crystal, in RPBE."], "in_general": "The cell is strained slightly along each independent direction, its atoms are relaxed, and the elastic constants are read from the stresses, in the ground state's own method and magnetic order. The moduli are Hill's means for a dense polycrystal at 0 K. They say how a perfect crystal gives at first, and nothing of when it yields or breaks. Our DFT code, VASP or ABINIT gives the forces and stresses, and our own scripts fit the constants to them. Outside our DFT code they also relax the atoms, and they correct VASP's stress for its cutoff."}, "notes": ["Our DFT code strained the relaxed crystal, in RPBE."], "values": {"bulk_modulus_in_GPa": 46, "shear_modulus_in_GPa": 20, "Young's_modulus_in_GPa": 52}, "structure": {"origin_choice": 2, "cell": {"a": 5.773, "c": 13.174}, "sites": [["Ba", "4a", 0, 0.25, 0.125], ["W", "4b", 0, 0.25, 0.625], ["O", "16f", 0.1152, 0.0175, 0.7011]], "relaxed_in": "RPBE", "starting_structure": "a calculated one from the Materials Project"}, "notes_on_the_results": {"notes": ["Elastic constants in GPa (atoms relaxed under strains of about 1%, x along a and y in the plane of a and b): C₁₁ = 75.6, C₁₂ = 35.4, C₁₃ = 31.9, C₃₃ = 64.4, C₄₄ = 20.4, C₆₆ = 21.1, C₁₆ = −6.5.", "A polycrystal, by Hill's mean: bulk modulus 45.8 GPa, shear modulus 19.7 GPa, Young's modulus 51.7 GPa, Poisson's ratio 0.31."]}, "run_times": {"this_calculation": ["Our DFT code, RPBE relaxation in a fixed cell for the elastic constants, 3 runs (12 atoms, 75 k-points): from 8 s (1 step) to 19 s (6 steps) on 4 vCPUs, summing to 45 s.", "Our DFT code, RPBE relaxation in a fixed cell for the elastic constants, 2 runs (12 atoms, 75 k-points): 12 s (7 steps) and 12 s (6 steps) on 16 vCPUs (AMD EPYC).", "Together these used 9.4 vCPU-minutes."]}}